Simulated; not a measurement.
{"formula": "Ba2CaB6O12", "space_group": "R-3", "property": "refractive index and optical absorption", "method": {"name": "r²SCAN by independent particles, moved to HSE06's gap, without excitons, local fields, phonons or spin–orbit coupling", "program": "dft", "known_error": "In our tests on 54 crystals with direct gaps over 1.2 eV, it missed the refractive index measured below the gap by 3% on average, while Abbe numbers were about a quarter too high, and absorption near the edge was often only half the measured."}, "notes": ["The onsets share the error of HSE06's gap. In our tests on 19 crystals other than halides to which it gave over 6 eV, HSE06 missed the measured gap, mostly an edge of absorption, by 0.65 eV on average, and was usually too narrow.", "The remaining notes are on the crystal's structure and ground state.", "The gap in r²SCAN is typically 20 to 30% too narrow, by our tests."], "values": {"refractive_index_at_long_wavelengths": 1.65, "electronic_permittivity": 2.71, "refractive_index_at_589_nm": 1.66, "refractive_index_at_589_nm_by_polarisation": {"across c": 1.69, "along c": 1.6}, "birefringence_at_long_wavelengths": 0.084, "birefringence_at_589_nm": 0.087, "abbe_number": 69, "onset_of_direct_absorption_at_1_per_μm_eV": 7.32, "onset_above_band_gap_eV": 0.5, "onset_of_direct_absorption_at_10_per_μm_eV": 8.27, "direct_absorption_at_589_nm_per_μm": 0, "efficiency_of_an_ideal_solar_cell_0.5_μm_thick_by_direct_absorption_percent": 0.0}, "structure": {"cell": {"a": 7.174, "c": 17.607}, "sites": [["Ba", "6c", 0, 0, 0.2084], ["Ca", "3a", 0, 0, 0], ["B", "18f", 0.0463, 0.218, 0.5839], ["O", "18f", 0.0008, 0.2499, 0.9131], ["O", "18f", 0.0443, 0.2104, 0.4142]], "relaxed_in": "r²SCAN", "starting_structure": "a measured one from the Crystallography Open Database"}, "ground_state": {"method": "r²SCAN", "program": "dft", "energy_above_hull_meV_per_atom": 0, "magnetic_order": "none"}, "notes_on_the_results": {"notes": ["Every transition is moved up by 1.12 eV, which makes the least direct gap 7.17 eV, as in HSE06. The band gap in HSE06 is 6.83 eV, and without phonons nothing is absorbed between the two.", "The transition across r²SCAN's least direct gap, at Γ, is weak: its Kane energy 2|p|²/m is 0.04 eV, as a mean over polarisations (0.00 across c and 0.13 along c). That is summed over the 2 transitions within about 0.03 eV of the lowest. The first transition at that point whose mean Kane energy is 1 eV or more lies 0.13 eV higher.", "Some polarisation reaches 1 per μm at 7.31 eV, and at 7.55 eV all of them do, a spread of 0.25 eV. By axis, it is first reached at 7.31 eV across c and 7.55 eV along c.", "Up to 14 eV, the mean ε₂, smoothed, has peaks of 3.5 at 9.9 eV, 3.5 at 11.1 eV and 2.1 at 13.1 eV."]}, "run_times": {"this_property": ["HSE06 single point with band energies (21 atoms, 3×3×3 k-mesh, bands at 2 k-points): 24 s on 16 vCPUs (AMD EPYC).", "r²SCAN single point with independent-particle optics, 2 runs (21 atoms, 4×4×4 k-mesh): 9 s (1 k-point for the optics, 57 empty bands) and 9.7 min (78 empty bands) on 4 vCPUs.", "Together these used 46 vCPU-minutes."]}}